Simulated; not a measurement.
{"subject": "Diffusion of Ge in place of Si, with one Si vacancy, along the (114)[1-10] symmetric tilt boundary of MoSi2 (C11b)", "series": ["Vacancies, alone or with a guest, diffusing along the (114)[1-10] symmetric tilt boundary of MoSi2 (C11b), in which the moving element changes", "Diffusion of Ge in place of Si, with one Si vacancy, along grain boundaries of MoSi2 (C11b), in which the boundary changes"], "method": "Plane-wave PAW r²SCAN, at a cutoff of 450 eV, with no spin–orbit coupling, zero-point energy, tunnelling or entropy. The periodic cell has 144 sites and one defect, 9.1 Å from its images. Its size is fixed, as are the atoms at its second boundary, 12.0 Å away. The perfect crystal's cell has 81 sites, and meshes that are about as dense. The perfect crystal's lowest form was also relaxed in r²SCAN in a cell of 432 sites. That changes its lowest energy by -0.52 eV in r²SCAN, -0.43 eV in PBEsol and -0.43 eV in RPBE, and the segregation energies count from there. The perfect crystal's barriers are still the smaller cell's. A learned potential proposed the defect's forms and the hops between them, some of several atoms at once, within about 4.5 Å of the boundary. An optimiser of ours then relaxed on r²SCAN's forces the forms that might be lowest, and the forms and saddles of the lowest routes, aiming at 0.03 eV/Å, on 4 k-points and with a Gaussian smearing of 0.25 eV. Those runs had no spin. It passed by those of the host's hops that the potential, corrected by the case's DFT results, put about 0.3 eV or more under their route's top. Hops in which atoms pass from site to site in a ring round the cell, or that take an antisite about half its width from the rest of the defect, were left out. Each relaxed hop was traced from end to end, in steps that move no atom by more than about 1 Å, so a short one may have no points but its ends and its top. No frequencies were calculated. Each energy is a single point on 29 k-points, with a search for lower electronic states, extrapolated from a smearing of 0.15 eV. There the program solves a few k-points and interpolates to the rest, and the search's trials take a coarser mesh. The other methods are such single points on r²SCAN's deciding structures, on 29 k-points, scaled to their own volume of MoSi2: PBEsol (300 eV, lengths × 0.9978) and RPBE (300 eV, lengths × 1.0101). Lengths, charges and moments are r²SCAN's. A route is a chain of hops that carries Ge on without end, at least partly along the named direction, and its migration barrier is its highest point over that defect's lowest form. A guest and its vacancy or extra atom travel together, within about half the cell's width, so routes on which they part are left out. Of the host's atoms only Si was sent from site to site, so forms and routes with antisites weren't sought, though any that turned up count. They could raise or lower the barrier. Each migration barrier counts from the lowest state in its own cell, so where the boundary binds the mover it can have a higher one than the crystal and still carry more.", "known_errors": "In random cases without a gap, a second search, twice as hard and on another potential, changed the easiest direction's value by 0.03 eV on average (2% of the mean value), and by over 0.1 eV in 4 of 32, and the other direction's by 0.02 eV on average (1% of the mean value), and by over 0.1 eV in 3 of 32. In tests, mostly of metals' grain boundaries, a new search in a cell of about twice the area changed the easiest direction's value by 0.15 eV on average (8% of the mean value), and by over 0.1 eV in 7 of 12, and the other direction's by 0.13 eV on average (6% of the mean value), and by over 0.1 eV in 3 of 11. One ordered boundary or interface at 0 K isn't a real one, which is more disordered and has many routes. In MoSi2 and WSi2 a defect's energy can converge slowly with the cell's size. So a weak binding's sign may differ at a lower coverage. ", "lab_check": "Too few measurements could be compared to pass or fail our migration barriers in conducting compounds. The mean error of r²SCAN was 1.56 eV for 3 loosely measured activation energies of guests in films of TiN (205% of their size, with all of ours too high). Such measurements disagree widely, and a film may have open gaps between its grains.", "clean_boundary": {"method": "r²SCAN", "crystal": "C11b", "disorientation_deg": 81.73, "energy_J_m2": 1.927, "excess_volume_A": 0.18, "work_of_separation_J_m2": 3.55, "roomiest_hole_radius_A": 2.0, "roomiest_hole_radius_in_the_bulk_A": 1.73, "repeat_in_coincidence_cells": 1, "found_by": "A search of 1,201 trials on interatomic potentials, ranked by the learned PET-MAD, varied the grains' slide, the boundary's number of atoms and its repeat, at the crystal's composition. r²SCAN relaxed the lowest candidates, and this is the lowest of those that ended soundly, or the simplest that ties with it."}, "in_the_perfect_crystal": [{"defect": "Ge in place of Si, with one Si vacancy", "searched": {"PET-MAD": {"starts": 42, "forms": 11, "paths": 19}, "r²SCAN": {"forms": 3, "paths": 2, "further_tops_looked_at": 1}}, "forms": [{"form": "A", "Ge": {"neighbours_A": {"Mo": [2.6, 2.6, 2.6, 2.6, 2.76], "Si": [2.7, 2.7, 2.7, 2.7, 3.2, 3.2, 3.2, 3.2]}, "next_atom_beyond_those_A": 3.98, "Voronoi_volume_A3": 15.4, "from_the_nearest_Si_site_A": 0.14, "Bader_charge_e": -0.25}, "emptiest_Si_site_before_it_was_emptied": {"neighbours_A": {"Si": [2.58, 2.63, 2.63, 2.63, 2.63, 3.2, 3.2, 3.2, 3.2], "Mo": [2.6, 2.6, 2.6, 2.6, 2.62]}, "next_atom_beyond_those_A": 4.11, "Voronoi_volume_A3": 13.4}, "nearest_atom_to_that_site_now_A": 2.44, "Ge_to_that_A": 2.44, "over_the_lowest_form_eV": {"r²SCAN": 0.0}}, {"form": "B", "Ge": {"neighbours_A": {"Mo": [2.57, 2.61, 2.67, 2.68, 2.8], "Si": [2.6, 2.6, 2.67, 2.75, 3.01, 3.01, 3.32, 3.32]}, "next_atom_beyond_those_A": 4.05, "Voronoi_volume_A3": 15.3, "from_the_nearest_Si_site_A": 0.19, "Bader_charge_e": -0.16}, "emptiest_Si_site_before_it_was_emptied": {"neighbours_A": {"Si": [2.58, 2.63, 2.63, 2.63, 2.63, 3.2, 3.2, 3.2, 3.2], "Mo": [2.6, 2.6, 2.6, 2.6, 2.62]}, "next_atom_beyond_those_A": 4.11, "Voronoi_volume_A3": 13.4}, "nearest_atom_to_that_site_now_A": 2.44, "Ge_to_that_A": 2.44, "over_the_lowest_form_eV": {"r²SCAN": 0.05}}, {"form": "C", "Ge": {"neighbours_A": {"Si": [2.6, 2.6, 2.61, 2.67, 2.67, 3.2, 3.2, 3.32], "Mo": [2.61, 2.61, 2.64, 2.67, 2.67]}, "next_atom_beyond_those_A": 3.99, "Voronoi_volume_A3": 13.9, "from_the_nearest_Si_site_A": 0.07, "Bader_charge_e": -0.25}, "emptiest_Si_site_before_it_was_emptied": {"neighbours_A": {"Si": [2.58, 2.63, 2.63, 2.63, 2.63, 3.2, 3.2, 3.2, 3.2], "Mo": [2.6, 2.6, 2.6, 2.6, 2.62]}, "next_atom_beyond_those_A": 4.11, "Voronoi_volume_A3": 13.4}, "nearest_atom_to_that_site_now_A": 2.46, "Ge_to_that_A": 3.14, "over_the_lowest_form_eV": {"r²SCAN": 0.22}}], "main_hops": [{"hop": 1, "between_forms": ["B", "B"], "atoms_that_move_A": [["Ge", 2.25]], "Ge_at_the_top": {"neighbours_A": {"Mo": [2.39, 2.39], "Si": [2.62, 2.62, 2.65, 2.65]}, "next_atom_beyond_those_A": 3.21, "Voronoi_volume_A3": 16.9, "Bader_charge_e": -0.04}, "top_over_its_two_ends_eV": {"r²SCAN": [0.45, 0.45]}, "top_over_the_lowest_form_eV": {"r²SCAN": 0.5}}, {"hop": 2, "between_forms": ["C", "B"], "atoms_that_move_A": [["Si", 2.39]], "Si_at_the_top": {"neighbours_A": {"Mo": [2.37, 2.39], "Si": [2.42, 2.45]}, "next_atom_beyond_those_A": 2.76, "Voronoi_volume_A3": 16.5, "Bader_charge_e": 0.04}, "top_over_its_two_ends_eV": {"r²SCAN": [0.51, 0.68]}, "top_over_the_lowest_form_eV": {"r²SCAN": 0.73}}], "lowest_route_in_any_direction": {"hops_in_a_repeat": 10, "repeat_A": 4.53, "highest_hop": 2, "migration_barrier_eV": {"r²SCAN": 0.73, "PBEsol": 0.74, "RPBE": 0.67}}}], "at_the_boundary": [{"defect": "Ge in place of Si, with one Si vacancy", "searched": {"PET-MAD": {"starts": 292, "forms": 267, "paths": 441}, "r²SCAN": {"forms": 47, "paths": 21, "further_tops_looked_at": 20}}, "forms": [{"form": "A", "Ge": {"height_A": 0.56, "neighbours_A": {"Mo": [2.61, 2.69, 2.75, 2.95, 3.0, 3.09], "Si": [2.79, 2.94, 2.98, 3.01, 3.23, 3.28]}, "next_atom_beyond_those_A": 3.33, "Voronoi_volume_A3": 17.8, "from_the_nearest_Si_site_A": 0.61, "Bader_charge_e": -0.21}, "emptiest_Si_site_before_it_was_emptied": {"height_A": 0.24, "neighbours_A": {"Si": [2.28, 2.34, 2.5, 2.51, 2.7], "Mo": [2.46, 2.52, 2.66]}, "next_atom_beyond_those_A": 2.99, "Voronoi_volume_A3": 13.2}, "nearest_atom_to_that_site_now_A": 1.77, "Ge_to_that_A": 1.77, "over_the_lowest_form_eV": {"r²SCAN": 0.0}}, {"form": "B", "Ge": {"height_A": 0.66, "neighbours_A": {"Mo": [2.54, 2.68, 2.74, 2.86, 3.01, 3.18], "Si": [2.77, 2.85, 2.95, 3.12, 3.17, 3.26]}, "next_atom_beyond_those_A": 3.39, "Voronoi_volume_A3": 17.3, "from_the_nearest_Si_site_A": 0.46, "Bader_charge_e": -0.19}, "emptiest_Si_site_before_it_was_emptied": {"height_A": 0.24, "neighbours_A": {"Si": [2.28, 2.34, 2.5, 2.51, 2.7], "Mo": [2.46, 2.52, 2.66]}, "next_atom_beyond_those_A": 2.99, "Voronoi_volume_A3": 13.2}, "nearest_atom_to_that_site_now_A": 1.62, "Ge_to_that_A": 1.88, "host_atoms_well_off_their_sites": 2, "over_the_lowest_form_eV": {"r²SCAN": 0.01}}, {"form": "C", "Ge": {"height_A": 0.66, "neighbours_A": {"Mo": [2.63, 2.71, 2.75, 2.77, 3.02, 3.23], "Si": [2.81, 2.84, 2.91, 3.13, 3.28, 3.32]}, "next_atom_beyond_those_A": 3.39, "Voronoi_volume_A3": 17.8, "from_the_nearest_Si_site_A": 0.43, "Bader_charge_e": -0.2}, "emptiest_Si_site_before_it_was_emptied": {"height_A": 0.24, "neighbours_A": {"Si": [2.28, 2.34, 2.5, 2.51, 2.7], "Mo": [2.46, 2.52, 2.66]}, "next_atom_beyond_those_A": 2.99, "Voronoi_volume_A3": 13.2}, "nearest_atom_to_that_site_now_A": 1.59, "Ge_to_that_A": 1.92, "host_atoms_well_off_their_sites": 4, "over_the_lowest_form_eV": {"r²SCAN": 0.09}}, {"form": "D", "Ge": {"height_A": 1.4, "neighbours_A": {"Si": [2.52, 2.62, 2.63, 2.82], "Mo": [2.54, 2.63, 2.63, 2.74, 2.81]}, "next_atom_beyond_those_A": 3.3, "Voronoi_volume_A3": 15.7, "from_the_nearest_Si_site_A": 0.34, "Bader_charge_e": -0.26}, "emptiest_Si_site_before_it_was_emptied": {"height_A": 0.24, "neighbours_A": {"Si": [2.28, 2.34, 2.5, 2.51, 2.7], "Mo": [2.46, 2.52, 2.66]}, "next_atom_beyond_those_A": 2.99, "Voronoi_volume_A3": 13.2}, "nearest_atom_to_that_site_now_A": 1.99, "Ge_to_that_A": 2.0, "over_the_lowest_form_eV": {"r²SCAN": 0.4}}, {"form": "E", "Ge": {"height_A": 2.98, "neighbours_A": {"Mo": [2.62, 2.63, 2.65, 2.66, 2.67], "Si": [2.65, 2.66, 2.66, 2.67, 2.72, 3.1, 3.13, 3.19, 3.2]}, "next_atom_beyond_those_A": 4.09, "Voronoi_volume_A3": 13.9, "from_the_nearest_Si_site_A": 0.06, "Bader_charge_e": -0.23}, "emptiest_Si_site_before_it_was_emptied": {"height_A": 0.24, "neighbours_A": {"Si": [2.28, 2.34, 2.5, 2.51, 2.7], "Mo": [2.46, 2.52, 2.66]}, "next_atom_beyond_those_A": 2.99, "Voronoi_volume_A3": 13.2}, "nearest_atom_to_that_site_now_A": 1.97, "Ge_to_that_A": 4.35, "over_the_lowest_form_eV": {"r²SCAN": 0.55}}, {"form": "F", "Ge": {"height_A": 0.06, "neighbours_A": {"Si": [2.33, 2.34, 2.6, 2.8], "Mo": [2.5, 2.64, 2.8]}, "next_atom_beyond_those_A": 2.96, "Voronoi_volume_A3": 15.4, "from_the_nearest_Si_site_A": 0.37, "Bader_charge_e": -0.34}, "emptiest_Si_site_before_it_was_emptied": {"height_A": 0.73, "neighbours_A": {"Si": [2.39, 2.44, 2.5, 2.51, 2.86, 2.94], "Mo": [2.47, 2.6, 2.6, 2.69]}, "next_atom_beyond_those_A": 3.25, "Voronoi_volume_A3": 13.4}, "nearest_atom_to_that_site_now_A": 1.77, "Ge_to_that_A": 2.23, "host_atoms_well_off_their_sites": 1, "over_the_lowest_form_eV": {"r²SCAN": 1.76}}, {"form": "G", "Ge": {"height_A": 2.6, "neighbours_A": {"Mo": [2.56, 2.65, 2.68, 2.68, 2.81], "Si": [2.56, 2.57, 2.61, 2.69, 3.01, 3.05]}, "next_atom_beyond_those_A": 3.3, "Voronoi_volume_A3": 15.2, "from_the_nearest_Si_site_A": 0.21, "Bader_charge_e": -0.18}, "emptiest_Si_site_before_it_was_emptied": {"height_A": 3.01, "neighbours_A": {"Mo": [2.57, 2.6, 2.61, 2.63, 2.68], "Si": [2.57, 2.63, 2.63, 2.63, 2.64, 3.11, 3.15, 3.18, 3.2]}, "next_atom_beyond_those_A": 4.08, "Voronoi_volume_A3": 13.4}, "nearest_atom_to_that_site_now_A": 2.27, "Ge_to_that_A": 2.41, "over_the_lowest_form_eV": {"r²SCAN": 2.44}}, {"form": "H", "Ge": {"height_A": 2.57, "neighbours_A": {"Si": [2.56, 2.58, 2.61, 2.63, 2.66], "Mo": [2.59, 2.6, 2.67, 2.67, 2.72]}, "next_atom_beyond_those_A": 3.15, "Voronoi_volume_A3": 13.8, "from_the_nearest_Si_site_A": 0.05, "Bader_charge_e": -0.28}, "emptiest_Si_site_before_it_was_emptied": {"height_A": 4.05, "neighbours_A": {"Si": [2.54, 2.58, 2.59, 2.63, 2.64, 3.18, 3.18, 3.19, 3.24], "Mo": [2.56, 2.6, 2.6, 2.61, 2.63]}, "next_atom_beyond_those_A": 4.1, "Voronoi_volume_A3": 13.2}, "nearest_atom_to_that_site_now_A": 2.19, "Ge_to_that_A": 3.15, "over_the_lowest_form_eV": {"r²SCAN": 2.53}}], "main_hops": [{"hop": 1, "between_forms": ["F", "D"], "atoms_that_move_A": [["Ge", 1.83], ["Si", 1.76]], "Ge_at_the_top": {"height_A": 0.02, "neighbours_A": {"Si": [2.33, 2.4, 2.72, 2.76], "Mo": [2.42, 2.6, 2.85, 2.94]}, "next_atom_beyond_those_A": 3.03, "Voronoi_volume_A3": 15.4, "Bader_charge_e": -0.21}, "top_over_its_two_ends_eV": {"r²SCAN": [0.32, 1.68]}, "top_over_the_lowest_form_eV": {"r²SCAN": 2.08}}, {"hop": 2, "between_forms": ["G", "E"], "atoms_that_move_A": [["Ge", 2.42], ["Si", 2.37]], "Ge_at_the_top": {"height_A": 2.73, "neighbours_A": {"Mo": [2.39, 2.49, 3.03], "Si": [2.56, 2.6, 2.69, 2.71, 2.8]}, "next_atom_beyond_those_A": 3.08, "Voronoi_volume_A3": 16.3, "Bader_charge_e": -0.04}, "top_over_its_two_ends_eV": {"r²SCAN": [0.31, 2.2]}, "top_over_the_lowest_form_eV": {"r²SCAN": 2.75}}, {"hop": 3, "between_forms": ["G", "H"], "atoms_that_move_A": [["Si", 2.42]], "Si_at_the_top": {"height_A": 3.83, "neighbours_A": {"Si": [2.36, 2.42], "Mo": [2.38, 2.41]}, "next_atom_beyond_those_A": 2.68, "Voronoi_volume_A3": 16.0, "Bader_charge_e": 0.02}, "top_over_its_two_ends_eV": {"r²SCAN": [0.52, 0.43]}, "top_over_the_lowest_form_eV": {"r²SCAN": 2.96}}], "lowest_route_along_[1-10]": {"hops_in_a_repeat": 9, "repeat_A": {"[1-10]": 4.53, "[22-1]": 0.0}, "highest_hop": 1, "migration_barrier_eV": {"r²SCAN": 2.08, "PBEsol": 2.15, "RPBE": 2.02}}, "lowest_route_along_[22-1]": {"hops_in_a_repeat": 17, "repeat_A": {"[1-10]": 2.26, "[22-1]": 5.98}, "highest_hop": 3, "migration_barrier_eV": {"r²SCAN": 2.96, "PBEsol": 3.09, "RPBE": 2.88}}}], "result": {"in the perfect crystal": {"migration_barrier_eV": {"r²SCAN": 0.73, "PBEsol": 0.74, "RPBE": 0.67}}, "along [1-10]": {"migration_barrier_eV": {"r²SCAN": 2.08, "PBEsol": 2.15, "RPBE": 2.02}}, "along [22-1]": {"migration_barrier_eV": {"r²SCAN": 2.96, "PBEsol": 3.09, "RPBE": 2.88}}, "segregation_energy_eV_negative_if_bound": {"r²SCAN": -2.34, "PBEsol": -2.48, "RPBE": -2.27}, "easiest_top_over_the_lowest_state_in_the_perfect_crystal_eV": {"r²SCAN": -0.26, "PBEsol": -0.33, "RPBE": -0.25}, "easiest_direction_less_the_perfect_crystal_eV": {"r²SCAN": 1.35, "PBEsol": 1.41, "RPBE": 1.35}, "agreement": "The methods agree on the sign. In r²SCAN, PBEsol and RPBE the migration barrier is higher along the boundary. They span 0.06 eV, or 4% of the largest.", "with_the_segregation_energy_counted": {"about": "That difference plus the segregation energy is the change in the activation energy of the flux that this defect carries, while it's dilute and in equilibrium with the perfect crystal. A strongly bound one soon fills its sites, and then gains less. Another defect may carry more.", "easiest_direction_less_the_perfect_crystal_eV": {"r²SCAN": -0.99, "PBEsol": -1.07, "RPBE": -0.93}, "agreement": "The methods agree on the sign. In r²SCAN, PBEsol and RPBE that flux has a lower activation energy along the boundary. They span 0.14 eV, or 13% of the largest."}, "log10_rates": {"about": "The common logarithm of (kT/h) exp(−E/kT), per second, with that migration barrier as E. The prefactor is assumed, and entropies and correlation are left out, so it may be off by a few powers of ten. It's for a defect that is already there.", "at_100_C": {"easiest direction": {"r²SCAN": -15.2, "PBEsol": -16.1, "RPBE": -14.4, "spread": 1.7}, "perfect crystal": {"r²SCAN": 3.0, "PBEsol": 2.9, "RPBE": 3.8, "spread": 0.9}}, "at_400_C": {"easiest direction": {"r²SCAN": -2.4, "PBEsol": -2.9, "RPBE": -2.0, "spread": 0.9}, "perfect crystal": {"r²SCAN": 7.7, "PBEsol": 7.6, "RPBE": 8.1, "spread": 0.5}}}}, "structures": {"of": "Ge in place of Si, with one Si vacancy, at the boundary, relaxed in r²SCAN", "cell_A": [[6.792, -5.9819, 0.0], [6.792, 5.9819, 0.0], [0.0, 0.0, 24.0344]], "boundary_at_z_A": 12.02, "symbols": "Mo Mo Mo Mo Mo Mo Si Si Si Si Si Si Si Si Si Si Si Si Si Si Si Si Si Si Mo Mo Mo Mo Mo Mo Mo Mo Mo Mo Mo Mo Mo Mo Mo Mo Mo Mo Mo Mo Mo Mo Mo Mo Mo Mo Mo Mo Mo Mo Mo Mo Mo Mo Mo Mo Mo Mo Mo Mo Mo Mo Si Si Si Si Si Si Si Si Si Si Si Si Si Si Si Si Si Si Si Si Si Si Si Si Si Si Si Si Si Si Si Si Si Si Si Si Si Si Si Si Si Si Si Si Si Si Si Si Si Si Si Si Si Si Si Si Si Si Si Si Si Si Si Si Si Si Si Si Si Si Si Si Si Si Si Si Ge", "lowest_form_A": [[0.06, 5.03, 0.49], [-0.24, 0.86, 22.92], [4.58, 5.03, 0.49], [4.29, 0.86, 22.92], [9.11, 5.03, 0.49], [8.82, 0.86, 22.92], [0.8, 2.63, 0.24], [2.66, 1.52, 0.98], [2.45, 4.25, 1.65], [2.05, 0.12, 22.04], [-0.24, 3.44, 22.35], [2.27, 4.42, 23.31], [5.33, 2.63, 0.24], [7.18, 1.52, 0.98], [6.98, 4.25, 1.65], [6.58, 0.12, 22.04], [4.29, 3.44, 22.35], [6.79, 4.42, 23.31], [9.86, 2.63, 0.24], [11.71, 1.52, 0.98], [11.51, 4.25, 1.65], [11.11, 0.12, 22.04], [8.82, 3.44, 22.35], [11.32, 4.42, 23.31], [0.24, 0.78, 2.06], [2.46, 2.51, 3.52], [0.19, 4.21, 5.0], [-2.08, 5.93, 6.48], [2.44, 1.65, 8.0], [0.15, 3.34, 9.4], [2.38, 5.11, 10.96], [2.23, 0.86, 12.52], [2.07, 5.23, 14.09], [-0.16, 3.46, 15.53], [2.08, 1.76, 16.99], [4.34, 0.05, 18.48], [-0.19, 4.34, 19.98], [2.07, 2.63, 21.42], [4.76, 0.78, 2.06], [6.98, 2.51, 3.52], [4.72, 4.21, 5.0], [2.45, 5.92, 6.48], [6.97, 1.65, 7.97], [4.69, 3.35, 9.44], [7.0, 5.12, 10.93], [6.76, 0.97, 12.49], [6.57, 5.19, 14.06], [4.36, 3.46, 15.53], [6.6, 1.76, 17.0], [8.87, 0.05, 18.49], [4.33, 4.34, 19.98], [6.6, 2.63, 21.43], [9.29, 0.78, 2.06], [11.51, 2.51, 3.52], [9.25, 4.21, 5.0], [6.98, 5.92, 6.48], [11.5, 1.64, 7.97], [9.23, 3.34, 9.41], [11.56, 5.11, 10.92], [11.26, 0.92, 12.51], [11.14, 5.17, 14.05], [8.88, 3.47, 15.53], [11.14, 1.77, 17.0], [13.4, 0.05, 18.48], [8.86, 4.34, 19.98], [11.13, 2.63, 21.43], [0.17, 3.34, 2.56], [0.21, 5.93, 3.02], [2.46, 5.08, 4.06], [0.19, 1.65, 4.5], [2.45, 0.79, 5.53], [2.45, 3.36, 6.0], [0.18, 2.51, 7.01], [0.18, 5.08, 7.48], [2.43, 4.21, 8.53], [0.18, 0.78, 8.94], [0.17, 5.87, 9.99], [2.36, 2.6, 10.53], [0.09, 1.64, 11.32], [-0.09, 1.76, 13.61], [2.11, 2.66, 14.47], [2.11, 0.03, 15.0], [-0.17, 0.9, 16.04], [2.09, 4.32, 16.48], [-0.18, 5.19, 17.5], [-0.18, 2.62, 17.97], [2.07, 3.46, 19.01], [2.07, 0.9, 19.47], [-0.2, 1.75, 20.48], [2.06, 5.2, 20.92], [4.69, 3.35, 2.57], [4.73, 5.93, 3.02], [6.98, 5.08, 4.06], [4.71, 1.65, 4.5], [6.98, 0.78, 5.52], [6.98, 3.36, 5.99], [4.7, 2.52, 7.03], [4.7, 5.08, 7.5], [6.96, 4.23, 8.5], [4.7, 0.79, 8.93], [4.66, 5.85, 10.07], [7.01, 2.54, 10.35], [4.47, 1.56, 11.3], [5.96, 3.35, 12.28], [4.06, 4.41, 12.95], [4.36, 1.69, 13.67], [6.65, 2.62, 14.57], [6.59, 0.01, 14.99], [4.35, 0.88, 16.05], [6.61, 4.32, 16.49], [4.34, 5.19, 17.5], [4.34, 2.62, 17.97], [6.6, 3.46, 19.01], [6.6, 0.89, 19.48], [4.33, 1.74, 20.48], [6.59, 5.2, 20.92], [9.22, 3.35, 2.56], [9.26, 5.94, 3.02], [11.51, 5.08, 4.06], [9.24, 1.65, 4.5], [11.5, 0.78, 5.52], [11.51, 3.36, 5.99], [9.24, 2.51, 7.02], [9.24, 5.08, 7.49], [11.5, 4.23, 8.49], [9.24, 0.76, 8.94], [9.24, 5.87, 10.03], [11.55, 2.49, 10.35], [9.05, 1.57, 11.3], [10.56, 3.32, 12.3], [8.68, 4.46, 12.96], [8.9, 1.72, 13.68], [11.22, 2.62, 14.56], [11.14, 0.03, 15.01], [8.88, 0.89, 16.06], [11.15, 4.32, 16.49], [8.87, 5.19, 17.51], [8.87, 2.62, 17.98], [11.13, 3.46, 19.01], [11.13, 0.9, 19.48], [8.86, 1.75, 20.48], [11.12, 5.2, 20.92], [0.03, 4.34, 12.57]], "top_of_the_easiest_route_A": [[0.06, 5.03, 0.49], [-0.24, 0.86, 22.92], [4.58, 5.03, 0.49], [4.29, 0.86, 22.92], [9.11, 5.03, 0.49], [8.82, 0.86, 22.92], [0.8, 2.63, 0.24], [2.66, 1.52, 0.98], [2.45, 4.25, 1.65], [2.05, 0.12, 22.04], [-0.24, 3.44, 22.35], [2.27, 4.42, 23.31], [5.33, 2.63, 0.24], [7.18, 1.52, 0.98], [6.98, 4.25, 1.65], [6.58, 0.12, 22.04], [4.29, 3.44, 22.35], [6.79, 4.42, 23.31], [9.86, 2.63, 0.24], [11.71, 1.52, 0.98], [11.51, 4.25, 1.65], [11.11, 0.12, 22.04], [8.82, 3.44, 22.35], [11.32, 4.42, 23.31], [0.26, 0.78, 2.05], [2.48, 2.51, 3.51], [0.23, 4.22, 4.98], [-2.02, 5.93, 6.48], [2.49, 1.63, 7.95], [0.22, 3.39, 9.38], [2.57, 5.22, 10.93], [2.19, 0.88, 12.62], [1.99, 5.2, 14.08], [-0.22, 3.46, 15.54], [2.04, 1.76, 17.02], [4.31, 0.05, 18.49], [-0.21, 4.33, 19.98], [2.06, 2.63, 21.43], [4.78, 0.78, 2.06], [7.01, 2.51, 3.51], [4.76, 4.22, 4.99], [2.5, 5.93, 6.48], [7.04, 1.65, 7.96], [4.81, 3.39, 9.43], [7.08, 5.1, 10.92], [6.7, 0.94, 12.51], [6.5, 5.17, 14.05], [4.3, 3.46, 15.53], [6.56, 1.76, 17.01], [8.83, 0.05, 18.49], [4.31, 4.33, 19.98], [6.59, 2.63, 21.43], [9.31, 0.78, 2.06], [11.54, 2.51, 3.51], [9.29, 4.21, 4.99], [7.02, 5.91, 6.44], [11.56, 1.66, 7.96], [9.3, 3.36, 9.42], [11.63, 5.14, 10.94], [11.16, 0.94, 12.59], [11.08, 5.16, 14.07], [8.83, 3.46, 15.53], [11.09, 1.76, 17.02], [13.36, 0.05, 18.48], [8.84, 4.33, 19.98], [11.12, 2.63, 21.43], [0.18, 3.35, 2.56], [0.23, 5.93, 3.01], [2.49, 5.08, 4.06], [0.22, 1.65, 4.49], [2.49, 0.81, 5.54], [2.5, 3.37, 6.01], [0.25, 2.54, 6.99], [0.26, 5.1, 7.48], [2.53, 4.17, 8.6], [0.14, 0.71, 8.76], [0.25, 5.88, 10.01], [0.82, 1.49, 10.74], [-1.81, 2.46, 10.42], [-0.33, 4.4, 13.05], [-0.2, 1.74, 13.46], [2.04, 2.6, 14.58], [2.03, 0.02, 15.04], [-0.22, 0.92, 16.01], [2.04, 4.32, 16.5], [-0.22, 5.18, 17.52], [-0.22, 2.61, 17.99], [2.04, 3.46, 19.02], [2.04, 0.89, 19.49], [-0.21, 1.74, 20.49], [2.04, 5.2, 20.93], [4.71, 3.35, 2.56], [4.76, 5.94, 3.01], [7.02, 5.08, 4.04], [4.75, 1.65, 4.5], [7.02, 0.79, 5.51], [7.02, 3.36, 5.97], [4.75, 2.52, 7.02], [4.73, 5.08, 7.49], [7.03, 4.2, 8.46], [4.76, 0.83, 8.94], [4.79, 5.91, 10.08], [7.07, 2.52, 10.31], [4.24, 1.64, 11.22], [5.86, 3.31, 12.13], [4.13, 4.47, 13.06], [4.35, 1.68, 13.65], [6.59, 2.63, 14.55], [6.55, 0.04, 15.03], [4.3, 0.89, 16.06], [6.56, 4.33, 16.49], [4.31, 5.18, 17.52], [4.3, 2.61, 17.99], [6.57, 3.46, 19.02], [6.57, 0.89, 19.48], [4.32, 1.74, 20.49], [6.57, 5.2, 20.92], [9.24, 3.35, 2.56], [9.29, 5.94, 3.02], [11.55, 5.09, 4.06], [9.28, 1.65, 4.5], [11.55, 0.79, 5.51], [11.55, 3.37, 5.98], [9.29, 2.52, 7.01], [9.3, 5.08, 7.48], [11.57, 4.24, 8.51], [9.32, 0.77, 8.91], [9.36, 5.83, 10.0], [9.04, 1.59, 11.29], [10.52, 3.34, 12.19], [8.65, 4.41, 13.04], [8.85, 1.7, 13.67], [11.14, 2.61, 14.56], [11.09, 0.05, 15.04], [8.83, 0.89, 16.07], [11.1, 4.32, 16.5], [8.83, 5.18, 17.52], [8.83, 2.61, 17.99], [11.1, 3.46, 19.02], [11.1, 0.89, 19.49], [8.84, 1.74, 20.49], [11.1, 5.2, 20.93], [1.54, 3.31, 12.0]]}, "run_times": ["search for forms and paths on the learned potential PET-MAD (143 atoms): 4,114 s on 16 vCPUs (AMD EPYC).", "r²SCAN relaxations of forms, paths and saddles in the DFT code, 19 runs (143 atoms): 10 to 122 s each on one H100.", "force constants on the learned potential PET-MAD, from which DFT's optimiser starts, 14 runs (143 atoms): 39 to 336 s each on 8 vCPUs (AMD EPYC, Intel Xeon).", "search for forms and paths on the learned potential PET-MAD, 17 runs (80 to 143 atoms): 2 to 543 s each on 8 vCPUs (AMD EPYC, Intel Xeon).", "r²SCAN single point, with a search for lower electronic states, in the DFT code, 13 runs (143 to 432 atoms): 26 to 69 s each on one H100.", "PBEsol stresses of the perfect crystal, for its lattice, in the DFT code (3 atoms): 20 s on 16 vCPUs (AMD EPYC).", "PBEsol single point, with a search for lower electronic states, in the DFT code, 6 runs (143 to 432 atoms): 16 to 35 s each on one H100.", "RPBE stresses of the perfect crystal, for its lattice, in the DFT code (3 atoms): 19 s on 16 vCPUs (AMD EPYC).", "RPBE single point, with a search for lower electronic states, in the DFT code, 6 runs (143 to 432 atoms): 16 to 32 s each on one H100.", "r²SCAN single point, with a search for lower electronic states, in the DFT code (144 atoms): 28 s on one H200.", "PBEsol single point, with a search for lower electronic states, in the DFT code (144 atoms): 20 s on one H200.", "RPBE single point, with a search for lower electronic states, in the DFT code (144 atoms): 15 s on one H200.", "r²SCAN relaxations of forms, paths and saddles in the DFT code, 4 runs (80 atoms): 213 to 479 s each on 8 vCPUs (AMD EPYC 9755).", "r²SCAN single point, with a search for lower electronic states, in the DFT code, 7 runs (80 to 81 atoms): 231 to 445 s each on 8 vCPUs (AMD EPYC, AMD EPYC 9755).", "PBEsol single point, with a search for lower electronic states, in the DFT code, 5 runs (80 to 81 atoms): 78 to 158 s each on 8 vCPUs (AMD EPYC, AMD EPYC 9755).", "RPBE single point, with a search for lower electronic states, in the DFT code, 5 runs (80 to 81 atoms): 99 to 141 s each on 8 vCPUs (AMD EPYC, AMD EPYC 9755).", "r²SCAN relaxation (80 atoms): 79 s on 8 vCPUs (AMD EPYC 9755).", "rev-vdW-DF2 stresses of the perfect crystal, for its lattice, in the DFT code (3 atoms): 36 s on 16 vCPUs (Intel Xeon).", "rev-vdW-DF2 single point, with a search for lower electronic states, in the DFT code, 2 runs (80 to 81 atoms): 112 to 140 s each on 8 vCPUs (AMD EPYC, AMD EPYC 9755).", "r²SCAN relaxation (431 atoms): 16 s on one H100.", "rev-vdW-DF2 single point, with a search for lower electronic states, in the DFT code, 2 runs (431 to 432 atoms): 21 to 34 s each on one H100."]}